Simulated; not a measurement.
{"title": "Infrared bands before and after a step.", "sort": "dissociative adsorption", "process": "epitaxy on Si from the vapour, or its doping, pretreatment or contamination", "equation": "Si₂H₆(g) → SiH₃* + SiH₃*", "surface": "Each dangling bond bears H, except at the reacting site. The site is two bonded surface atoms (Si and Ge), which are bare. What it costs to uncover a site isn't counted. In the equation, * marks a group on the surface.", "molecules": ["disilane"], "series": [{"what_changes": "the site's atoms", "here": "at two bonded surface atoms (bare Si and bare Ge)"}, {"series": "dissociative adsorption, as the face changes (reaction: Si₂H₆(g) → SiH₃* + SiH₃*; crystal: Si; cover of the other sites: H; site's atoms: Si and Ge)", "what_changes": "the face"}, {"what_changes": "the reaction", "here": "Si₂H₆(g) → SiH₃* + SiH₃*"}], "method": {"structures": "The slab has 5 atomic layers, and was built at the bulk's r²SCAN+rVV10 lattice constants. Its lowest layer is held, as is the underside's ending of H. The top's reconstruction and cover were chosen, and weren't tested against others. A learned potential (or in a few steps a rule) proposed the step's product, and r²SCAN+rVV10 in our DFT code relaxed it and the surface before the step. Lower forms may exist. The periodic cell is 11.53 by 10.87 Å at 90°, with about 10 Å of vacuum along z. For this record each method relaxed all but the 24 held atoms again, in that same cell, by our quasi-Newton optimiser on VASP's forces, to 0.015 eV/Å unless a doubt says otherwise.", "dft": "Plane-wave PAW DFT in VASP 6.6.1, with a cutoff of 520 eV, a 2×2 mesh of k-points shifted from Γ by 0.5 and 0.5 of a step, Gaussian smearing of 0.02 eV, a dipole correction, and no spin unless a note says so. A value is r²SCAN+rVV10's unless it names another method.", "vibrations": "Each method's force constants are from central differences of its forces, at ±0.03 Å, or ±0.015 Å for an H on C, N, O, F or another H. Only the atoms whose positions are listed move: the added and the reacting groups, some other groups whose bond to H the step stretches, shortens or turns, and some of the atoms that hold them. The others are held in place, and atoms that a translation of the slab relates share their constants.", "bands": "A band gathers nearby modes with one assignment, and gives their summed intensity and their mean wavenumber, weighted by the intensities of r²SCAN+rVV10's modes. Another method's modes, and those with every moving H replaced by D, are matched by overlap, and left out where that is poor. Modes under 300 cm⁻¹ aren't given, nor the slab's own, nor most that are dark because like groups move out of phase. A band's coupling is the kinetic energy that the held neighbours would have as free masses, as a share of its own. It's stated from 4%, where the band is less sure, and the band is left out from 8%, or from 30% for a ligand's own motion. Some that are given still lie among the slab's own phonons, and would mix with them.", "assignments": "Our code makes the assignments, by each bond's share of the potential energy and the bends' kinetic energies. Shares are rough for bends, and for bonds in a ring or a bridge, so a name with a share under half is unsure too. “On” lists a group's bonded neighbours, and a dash says nothing of a bond's order. Symmetric and antisymmetric compare a bridge's bonds to like atoms, and otherwise the like bonds of the atom that is named first. A force constant is the Cartesian one between the bond's two atoms, along the bond, and not a valence one.", "intensities": "An intensity is the usual double-harmonic one, per mole of cells, for only the named directions of the field. The normal one is from the slope of the whole cell's dipole, so it includes the slab's screening, and is that for a field in the vacuum. That slope is found from the forces in fields of ±0.1 V/Å. The in-plane one sums both directions, from PBEsol's Born charges by perturbation theory, with no dipole correction. These are rough on so few k-points, and what their sum misses zero by is taken off the slab's own heavy atoms. ", "anharmonicity": "“With anharmonicity” is an estimate for stretches of H, which takes each bond as a Morse oscillator whose exponent is from DFT's forces at ±0.06 Å, with one exponent for all of a carbon's H. It's rough for hydrogen-bonded groups."}, "known_errors": ["Against 31 measured bands of groups on semiconductors, r²SCAN+rVV10's wavenumbers (with anharmonicity for stretches of H, and otherwise harmonic) are a median 0.6% off, or 12 cm⁻¹, with 12 too high. 30 are within 6%, and the worst is 7% off. Of 23 differences of 20 cm⁻¹ or more between like bands, 23 have the right sign, and their median error is 30%. That passed our marks, which were a median of 2.5%, nine in ten within 6%, four signs in five, and differences to 50%.", "Intensities weren't checked on surfaces. In 21 measured bands of 8 small gases, r²SCAN+rVV10's are a median 18% off, and lie between 0.7 and 1.6 times the measured ones, which are themselves unsure by 10 to 20%.", "The former's intensities of over 10 km/mol changed by a median of under 1% (at most 87%).", "The former's intensities of over 10 km/mol changed by a median 3% (at most 25%).", "Wavenumbers are unscaled, and are for this one structure at rest, with its periodic images moving in phase. Overtones, Fermi resonances, line widths, temperature, other conformers and sites, and coupling to groups that are held are all left out."], "before_the_step": {"moving_atoms": "SiH", "modes_given": "3 of 6", "bands": [{"assignment": "Si–H stretch of SiH on three Si", "at": "Si9", "modes": 1, "harmonic_per_cm": {"r²SCAN+rVV10": 2140, "rev-vdW-DF2": 2063, "PBEsol": 2080}, "with_anharmonicity_per_cm": 2059, "harmonic_with_D_per_cm": 1539, "bond_Å": {"r²SCAN+rVV10": 1.496, "rev-vdW-DF2": 1.509, "PBEsol": 1.509}, "force_constant_eV_per_Å2": 15.7}, {"assignment": "bend of SiH on three Si", "at": "Si9", "modes": 2, "harmonic_per_cm": {"r²SCAN+rVV10": 628, "rev-vdW-DF2": 604, "PBEsol": 590}, "range_per_cm": [623, 632], "harmonic_with_D_per_cm": 470, "normal_intensity_km_per_mol": {"r²SCAN+rVV10": 1.1, "rev-vdW-DF2": 1.1, "PBEsol": 0.8}}], "agreement": "rev-vdW-DF2's wavenumbers lie a mean 3.7% below r²SCAN+rVV10's. PBEsol's wavenumbers lie a mean 4.4% below r²SCAN+rVV10's.", "positions_Å": "Si9 7.69 6.79 13.62; H79 7.68 5.91 14.83"}, "after_the_step": {"moving_atoms": "GeSi₄H₇", "modes_given": "21 of 36", "bands": [{"assignment": "Si–H stretch of SiH₃ on Ge", "at": "Si83", "modes": 1, "harmonic_per_cm": {"r²SCAN+rVV10": 2248, "rev-vdW-DF2": 2178, "PBEsol": 2167}, "with_anharmonicity_per_cm": 2171, "harmonic_with_D_per_cm": 1621, "normal_intensity_km_per_mol": {"r²SCAN+rVV10": 0.0, "rev-vdW-DF2": 0.0, "PBEsol": 0.2}, "bond_Å": {"r²SCAN+rVV10": 1.479, "rev-vdW-DF2": 1.49, "PBEsol": 1.495}, "force_constant_eV_per_Å2": 17.2}, {"assignment": "Si–H stretch of SiH₃ on Si", "at": "Si84", "modes": 1, "harmonic_per_cm": {"r²SCAN+rVV10": 2243, "rev-vdW-DF2": 2175, "PBEsol": 2163}, "with_anharmonicity_per_cm": 2167, "harmonic_with_D_per_cm": 1616, "normal_intensity_km_per_mol": {"r²SCAN+rVV10": 0.1, "rev-vdW-DF2": 0.1, "PBEsol": 0.0}, "bond_Å": {"r²SCAN+rVV10": 1.48, "rev-vdW-DF2": 1.491, "PBEsol": 1.496}, "force_constant_eV_per_Å2": 17.0}, {"assignment": "antisymmetric Si–H stretch of SiH₃ on Ge", "at": "Si83", "modes": 1, "harmonic_per_cm": {"r²SCAN+rVV10": 2209, "rev-vdW-DF2": 2139, "PBEsol": 2141}, "with_anharmonicity_per_cm": 2132, "harmonic_with_D_per_cm": 1596, "normal_intensity_km_per_mol": {"r²SCAN+rVV10": 0.6, "rev-vdW-DF2": 0.1, "PBEsol": 1.8}, "bond_Å": {"r²SCAN+rVV10": 1.486, "rev-vdW-DF2": 1.498, "PBEsol": 1.501}, "force_constant_eV_per_Å2": 16.6}, {"assignment": "antisymmetric Si–H stretch of SiH₃ on Si", "at": "Si84", "modes": 1, "harmonic_per_cm": {"r²SCAN+rVV10": 2200, "rev-vdW-DF2": 2130, "PBEsol": 2133}, "with_anharmonicity_per_cm": 2123, "harmonic_with_D_per_cm": 1589, "bond_Å": {"r²SCAN+rVV10": 1.487, "rev-vdW-DF2": 1.499, "PBEsol": 1.502}, "force_constant_eV_per_Å2": 16.4}, {"assignment": "symmetric Si–H stretch of SiH₃ on Ge", "at": "Si83", "modes": 1, "harmonic_per_cm": {"r²SCAN+rVV10": 2197, "rev-vdW-DF2": 2125, "PBEsol": 2124}, "with_anharmonicity_per_cm": 2121, "harmonic_with_D_per_cm": 1566, "bond_Å": {"r²SCAN+rVV10": 1.486, "rev-vdW-DF2": 1.497, "PBEsol": 1.501}, "force_constant_eV_per_Å2": 16.6}, {"assignment": "symmetric Si–H stretch of SiH₃ on Si", "at": "Si84", "modes": 1, "harmonic_per_cm": {"r²SCAN+rVV10": 2189, "rev-vdW-DF2": 2117, "PBEsol": 2117}, "with_anharmonicity_per_cm": 2111, "harmonic_with_D_per_cm": 1561, "bond_Å": {"r²SCAN+rVV10": 1.487, "rev-vdW-DF2": 1.499, "PBEsol": 1.503}, "force_constant_eV_per_Å2": 16.4}, {"assignment": "Si–H stretch of SiH on three Si", "at": "Si9", "modes": 1, "harmonic_per_cm": {"r²SCAN+rVV10": 2170, "rev-vdW-DF2": 2096, "PBEsol": 2097}, "with_anharmonicity_per_cm": 2091, "harmonic_with_D_per_cm": 1560, "bond_Å": {"r²SCAN+rVV10": 1.491, "rev-vdW-DF2": 1.503, "PBEsol": 1.506}, "force_constant_eV_per_Å2": 16.1}, {"assignment": "antisymmetric deformation of SiH₃ on Ge", "at": "Si83", "share_percent": 54, "mixed_with": "antisymmetric deformation of SiH₃ on Si (45%)", "modes": 2, "harmonic_per_cm": {"r²SCAN+rVV10": 948, "rev-vdW-DF2": 914, "PBEsol": 886}, "range_per_cm": [937, 948], "harmonic_with_D_per_cm": 678}, {"assignment": "antisymmetric deformation of SiH₃ on Si", "at": "Si84", "share_percent": 54, "mixed_with": "antisymmetric deformation of SiH₃ on Ge (46%)", "modes": 2, "harmonic_per_cm": {"r²SCAN+rVV10": 928, "rev-vdW-DF2": 896, "PBEsol": 873}, "range_per_cm": [928, 946], "harmonic_with_D_per_cm": 666, "normal_intensity_km_per_mol": {"r²SCAN+rVV10": 0.4, "rev-vdW-DF2": 0.5, "PBEsol": 0.3}}, {"assignment": "umbrella of SiH₃ on Si", "at": "Si84", "share_percent": 61, "mixed_with": "umbrella of SiH₃ on Ge (39%)", "modes": 1, "harmonic_per_cm": {"r²SCAN+rVV10": 876, "rev-vdW-DF2": 847, "PBEsol": 816}, "harmonic_with_D_per_cm": 647}, {"assignment": "umbrella of SiH₃ on Ge", "at": "Si83", "share_percent": 61, "mixed_with": "umbrella of SiH₃ on Si (38%)", "modes": 1, "harmonic_per_cm": {"r²SCAN+rVV10": 854, "rev-vdW-DF2": 824, "PBEsol": 796}, "harmonic_with_D_per_cm": 631}, {"assignment": "bend of SiH on three Si", "at": "Si9", "modes": 1, "harmonic_per_cm": {"r²SCAN+rVV10": 657, "rev-vdW-DF2": 635, "PBEsol": 608}, "harmonic_with_D_per_cm": 484, "normal_intensity_km_per_mol": {"r²SCAN+rVV10": 0.0, "rev-vdW-DF2": 0.0, "PBEsol": 0.0}}, {"assignment": "bend of SiH on three Si", "at": "Si9", "modes": 1, "harmonic_per_cm": {"r²SCAN+rVV10": 610, "rev-vdW-DF2": 588, "PBEsol": 575}, "harmonic_with_D_per_cm": 460, "normal_intensity_km_per_mol": {"r²SCAN+rVV10": 0.7, "rev-vdW-DF2": 0.6, "PBEsol": 0.4}}, {"assignment": "rock of SiH₃ on Si", "at": "Si84", "share_percent": 66, "mixed_with": "rock of SiH₃ on Ge (24%)", "modes": 2, "harmonic_per_cm": {"r²SCAN+rVV10": 530, "rev-vdW-DF2": 511, "PBEsol": 492}, "range_per_cm": [526, 531], "normal_intensity_km_per_mol": {"r²SCAN+rVV10": 0.7, "rev-vdW-DF2": 0.9, "PBEsol": 0.8}}, {"assignment": "rock of SiH₃ on Ge", "at": "Si83", "share_percent": 68, "mixed_with": "rock of SiH₃ on Si (23%)", "modes": 2, "harmonic_per_cm": {"r²SCAN+rVV10": 513, "rev-vdW-DF2": 491, "PBEsol": 476}, "range_per_cm": [507, 520], "harmonic_with_D_per_cm": 380, "normal_intensity_km_per_mol": {"r²SCAN+rVV10": 1.4, "rev-vdW-DF2": 1.2, "PBEsol": 1.0}, "in_plane_intensity_km_per_mol": {"PBEsol": 0.5}}, {"assignment": "Si–Si stretch of SiH₃ on Si", "at": "Si84", "share_percent": 77, "mixed_with": "motion of the slab's own bonds (22%)", "coupling_percent": 5, "modes": 1, "harmonic_per_cm": {"r²SCAN+rVV10": 452, "rev-vdW-DF2": 436, "PBEsol": 442}, "harmonic_with_D_per_cm": 448, "normal_intensity_km_per_mol": {"r²SCAN+rVV10": 0.0, "rev-vdW-DF2": 0.0, "PBEsol": 0.0}, "bond_Å": {"r²SCAN+rVV10": 2.358, "rev-vdW-DF2": 2.371, "PBEsol": 2.357}, "force_constant_eV_per_Å2": 8.4}, {"assignment": "Ge–Si stretch of SiH₃ on Ge", "at": "Si83", "coupling_percent": 4, "modes": 1, "harmonic_per_cm": {"r²SCAN+rVV10": 338, "rev-vdW-DF2": 324, "PBEsol": 331}, "harmonic_with_D_per_cm": 327, "normal_intensity_km_per_mol": {"r²SCAN+rVV10": 0.0, "rev-vdW-DF2": 0.0, "PBEsol": 0.0}, "in_plane_intensity_km_per_mol": {"PBEsol": 0.4}, "bond_Å": {"r²SCAN+rVV10": 2.397, "rev-vdW-DF2": 2.412, "PBEsol": 2.394}, "force_constant_eV_per_Å2": 7.8}], "agreement": "rev-vdW-DF2's wavenumbers lie a mean 3.5% below r²SCAN+rVV10's, and it agrees on the order of 32 of 32 pairs of bands 20 to 200 cm⁻¹ apart. PBEsol's wavenumbers lie a mean 4.8% below r²SCAN+rVV10's, and it agrees on the order of 32 of 32 pairs of bands 20 to 200 cm⁻¹ apart.", "positions_Å": "Ge2 3.84 1.35 13.67; Si5 5.78 2.75 13.66; Si9 7.73 6.81 13.59; H79 7.82 5.94 14.80; Si83 3.90 0.33 15.84; Si84 5.72 3.74 15.79; H85 6.77 3.11 16.63; H86 5.93 5.21 15.82; H87 4.39 3.46 16.40; H88 5.21 0.64 16.46; H89 2.82 0.94 16.66; H90 3.72 -1.14 15.84"}, "difference_spectrum": {"about": "r²SCAN+rVV10's harmonic spectrum of the moving groups alone, after the step less before, for a field along the normal, with Gaussian lines 20 cm⁻¹ wide at half height. These are its largest peaks above 1010 cm⁻¹ that come from the bands given, each as the km/mol of one line of the same height. A band that only shifts makes a loss beside a gain, though one of the two can be too low or too weak to be listed. Gases aren't included. Nor are any groups that were held, whose intensities can change by as much or more, as an adsorbate screens or turns them.", "peaks": [{"per_cm": 2197, "mostly": "symmetric Si–H stretch of SiH₃ on Ge"}, {"per_cm": 2140, "mostly": "Si–H stretch of SiH on three Si"}], "held_groups": "By PBEsol's forces in fields of ±0.1 V/Å, and with each bond as a local mode, the held bonds' stretches' summed normal intensity goes from 65 to 47 km/mol for 9 Si–H."}, "run_times": ["r²SCAN+rVV10 relaxation in VASP, after a rough warm-up in PBEsol, 2 runs (82 to 90 atoms): 364 to 656 s each on 32 vCPUs (AMD EPYC).", "r²SCAN+rVV10 force constants and dipole derivatives by finite differences in VASP, after a rough warm-up in PBEsol, 4 runs (82 to 90 atoms): 1,841 to 5,284 s each on 32 vCPUs (AMD EPYC).", "r²SCAN+rVV10 forces in two fields along the normal in VASP, after a rough warm-up in PBEsol, 2 runs (82 to 90 atoms): 475 to 596 s each on 32 vCPUs (AMD EPYC).", "rev-vdW-DF2 relaxation in VASP, after a rough warm-up in PBEsol, 2 runs (82 to 90 atoms): 537 to 691 s each on 16 vCPUs (AMD EPYC).", "rev-vdW-DF2 force constants and dipole derivatives by finite differences in VASP, after a rough warm-up in PBEsol, 3 runs (82 to 90 atoms): 2,115 to 5,639 s each on 16 vCPUs (AMD EPYC, Intel Xeon).", "rev-vdW-DF2 forces in two fields along the normal in VASP, after a rough warm-up in PBEsol, 2 runs (82 to 90 atoms): 429 to 1,299 s each on 16 vCPUs (AMD EPYC).", "PBEsol relaxation in VASP, after a rough warm-up in PBEsol, 2 runs (82 to 90 atoms): 227 to 599 s each on 16 vCPUs (AMD EPYC).", "PBEsol force constants and dipole derivatives by finite differences in VASP, after a rough warm-up in PBEsol, 3 runs (82 to 90 atoms): 849 to 4,134 s each on 16 vCPUs (AMD EPYC, Intel Xeon).", "PBEsol Born charges by perturbation theory in VASP, after a rough warm-up in PBEsol, 2 runs (82 to 90 atoms): 1,117 to 1,598 s each on 16 vCPUs (AMD EPYC, Intel Xeon).", "PBEsol forces in two fields along the normal in VASP, after a rough warm-up in PBEsol, 2 runs (82 to 90 atoms): 232 to 444 s each on 16 vCPUs (AMD EPYC)."]}